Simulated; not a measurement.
{"formula": "C8H16HgMnN12S8", "space_group": "I-4", "property": "band gap", "method": {"name": "HSE06, without phonons or spin–orbit coupling, but for the values that name the coupling", "program": "dft", "known_error": "In our tests on 44 magnetic insulators of 3d metals, HSE06 missed the measured gap, mostly an edge of absorption, by 0.7 eV on average, and was usually too wide."}, "notes": ["The least direct gap is taken within one spin.", "HSE06's band edges were sought on its k-mesh, at points where the ground state's bands lie at or near their edges, and where its own levels pointed to a narrower gap. So a place that symmetry doesn't fix is usually taken from those bands, and is only rough.", "Excitations within a partly filled d shell can absorb light far below this gap.", "That is with the moments along c, and is only an estimate, since a magnet's band edges may be other states in the two methods.", "Coordinates of k are in the reciprocal axes of the conventional cell.", "The remaining notes are on the crystal's structure and ground state.", "r²SCAN+rVV10 can choose the wrong magnetic order, or give one to a crystal that really has none."], "caution": "The crystal's structure or ground state is in some doubt; see the notes after the results.", "structure": {"cell": {"a": 17.358, "c": 3.995}, "sites": [["Hg", "2a", 0, 0, 0], ["Mn", "2c", 0, 0.5, 0.25], ["C", "8g", 0.0468, 0.1974, 0.1947], ["C", "8g", 0.0992, 0.6289, 0.8678], ["N", "8g", 0.0275, 0.27, 0.2544], ["N", "8g", 0.0647, 0.5791, 1.0011], ["N", "8g", 0.1125, 0.1822, 0.041], ["H", "8g", 0.0237, 0.7179, 0.3643], ["H", "8g", 0.0626, 0.3142, 0.1908], ["H", "8g", 0.1279, 0.1272, -0.0133], ["H", "8g", 0.1456, 0.2261, -0.0472], ["S", "8g", 0.0148, 0.8732, 0.3417], ["S", "8g", 0.1458, 0.6983, 0.6894]], "relaxed_in": "r²SCAN+rVV10", "starting_structure": "a measured one from the Crystallography Open Database"}, "values": {"band_gap_eV": 3.88, "gap_type": "between opposite spins", "valence_top_at": "near k = (0.5, 0, 0.17)", "conduction_bottom_at": "zone-boundary point k = (0.5, 0.5, 0.5)", "least_direct_gap_eV": 3.94, "least_direct_gap_at": "zone-boundary point k = (0.5, 0.5, 0.5)", "band_gap_with_spin_orbit_eV": 3.88}, "ground_state": {"method": "r²SCAN+rVV10", "program": "dft", "energy_above_hull_meV_per_atom": 87, "band_gap_eV": 2.65, "band_gap_with_spin_orbit_eV": 2.66, "magnetic_order": "ferromagnetic", "kind_of_order_is_decided_in_this_method": false}, "notes_on_the_results": {"notes": ["The valence top is in the majority spin, and the conduction bottom in the other.", "Spin–orbit coupling doesn't change the gap in r²SCAN+rVV10 on this structure, and so is taken not to change HSE06's.", "The remaining notes are on the crystal's structure and ground state.", "Its volume ends 5% smaller than in the measured structure from which it began. The calculation leaves out thermal and zero-point expansion.", "The magnetic order is undecided, since the lowest states are too close to rank with confidence."]}, "run_times": {"this_property": ["HSE06 single point with band energies (46 atoms, 24 k-points, bands at 1 k-point, spin-polarised): 80 s on 32 vCPUs (Intel Xeon)."]}}